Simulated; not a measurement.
{"formula": "BiSbTe3", "space_group": "P2/m", "property": "a dopant's or impurity's charge states, levels and formation energy", "of": {"defect": "interstitial C"}, "series": ["Guests between the atoms in BiSbTe3 (P2/m)", "C between the atoms in different crystals"], "results": {"r²SCAN+rVV10": {"method": {"name": "r²SCAN+rVV10 supercell at one k-point, searched from several starting structures in PBEsol, corrected for its size, and set against HSE06's band edges, with the energies of the states that are stable or nearly so from a larger supercell of 100 atoms at four k-points", "program": "VASP 6.6.1 for the supercells and the alignment of the band edges, and our DFT code for the host's permittivities, gap in HSE06 and competing phases, with our own scripts for the search, the relaxations and the size correction", "known_error": "As it's run here, against 10 measured levels of interstitials (all in Si or Ge), this method was 0.08 eV off on average, or 7% of the gap (18% at worst), where guessing mid-gap is 27% off. Any that it didn't find in the gap (2) count as at its edge. That passed our mark. For impurities of all sorts it missed our pass mark in Ge, since it lacked over a fifth of the levels and it often mistook the change from one guest to another: 29 levels were 24% of the gap off on average, and mostly too high. The tests of the method as it's run here weren't blind: the calculation, and our rules for which values count, were refined after results on those cases had been seen, though nothing was fitted to them. Formation energies were checked only for 8 interstitial 3d metals in Si, and were 0.43 eV (16%) from measured ones on average, and mostly too low.", "formation_energies": "They are VASP's, all shifted by under 0.01 eV, which is our DFT code's difference from it on single points at a charge of −2, each with its own elements. That is because VASP's PAW files here are lighter."}, "values": {"host_band_gap_in_HSE06_eV": 0.6, "stable_charges": null, "transition_levels": [{"charges": "+3/+2", "above_valence_band_eV": null, "below_conduction_band_eV": null}, {"charges": "+2/-2", "above_valence_band_eV": null, "below_conduction_band_eV": null}], "formation_energy_with_fermi_level_at_valence_band_top_eV": {"+4": 3.96, "+3": 3.95, "+2": null, "+1": 4.38, "-2": 4.35}, "formation_energy_with_fermi_level_in_mid_gap_eV": 3.75, "growth_for_these_energies": {"favours_the_defect": "most", "chemical_potentials_from_elements_at_0_K_eV": {"C": 0.0}, "in_equilibrium_with": ["elemental C"]}, "unpaired_electrons": {"+3": 1, "+2": 0, "-2": 0}}, "bader_charges": {"method": "Bader's partition of r²SCAN+rVV10's density in our DFT code, on VASP's structures and spins, in units of e. They are usually much smaller than formal charges.", "by_the_cell's_charge": {"+3": {"guest": -1.0, "nearest_neighbours": [{"element": "Te", "count": 3, "mean_charge": 0.19, "in_the_perfect_crystal": -0.38}]}, "−2": {"guest": -1.32, "nearest_neighbours": [{"element": "Bi", "count": 1, "mean_charge": 0.87, "in_the_perfect_crystal": 0.77}, {"element": "Sb", "count": 2, "mean_charge": 0.78, "in_the_perfect_crystal": 0.6}, {"element": "Te", "count": 1, "mean_charge": -0.04, "in_the_perfect_crystal": -0.56}]}}}, "second_code": {"method": "Our DFT code repeated the stable states in r²SCAN+rVV10 as single points on VASP's structures and spins, with its own PAW files and its own energies of the elements. It then searched each for a lower electronic state, with the spin free and the atoms held. The structures, the band edges, any change in a larger supercell and any hydrogen-like estimate are taken from the first calculation, so those aren't checked.", "formation_energy_from_the_elements_in_mid_gap": {"VASP_eV": 3.74, "dft_eV": 3.75, "difference_as_percent": 0.1}, "search_by_charge": {"+3": "It found no state more than 0.05 eV lower.", "−2": "It found no state more than 0.05 eV lower."}}}, "HSE06": {"method": {"name": "HSE06 supercell at one k-point, with the atoms relaxed from where r²SCAN+rVV10 left them after a search in PBEsol, and corrected for its size, with r²SCAN+rVV10's changes of energy in a larger supercell of 100 atoms at four k-points", "program": "Our DFT code, after the semilocal runs in VASP 6.6.1, with our own scripts for the search, the relaxations and the size correction", "known_error": "As it's run here, against 9 measured levels of interstitials (all in Si or Ge), this method was 0.13 eV off on average, or 12% of the gap (28% at worst), where guessing mid-gap is 26% off. Any that it didn't find in the gap (2) count as at its edge. That missed our pass mark, since it lacked over a fifth of the levels. It gave no value for 1 more. For impurities of all sorts it missed our pass mark in Ge, since it lacked over a fifth of the levels and it often mistook the change from one guest to another: 30 levels were 24% of the gap off on average, and mostly too high. The tests of the method as it's run here weren't blind: the calculation, and our rules for which values count, were refined after results on those cases had been seen, though nothing was fitted to them."}, "values": {"host_band_gap_eV": 0.63, "stable_charges": null, "transition_levels": [{"charges": "+4/+3", "above_valence_band_eV": 0.05, "below_conduction_band_eV": 0.59}, {"charges": "+3/-2", "above_valence_band_eV": null, "below_conduction_band_eV": null}]}}, "DD-RSH-CAM": {"method": {"name": "DD-RSH-CAM supercell at one k-point, with the atoms relaxed from where r²SCAN+rVV10 left them after a search in PBEsol, and corrected for its size, with r²SCAN+rVV10's changes of energy in a larger supercell of 100 atoms at four k-points", "program": "Our DFT code, after the semilocal runs in VASP 6.6.1, with our own scripts for the search, the relaxations and the size correction", "known_error": "As it's run here, against 9 measured levels of interstitials (all in Si or Ge), this method was 0.23 eV off on average, or 20% of the gap (54% at worst), and mostly too high, where guessing mid-gap is 26% off. Any that it didn't find in the gap (2) count as at its edge. That missed our pass mark, since it lacked over a fifth of the levels. It gave no value for 1 more. For impurities of all sorts it missed our pass mark in Ge, since it lacked over a fifth of the levels and it often mistook the change from one guest to another: 30 levels were 23% of the gap off on average, and mostly too high. The tests of the method as it's run here weren't blind: the calculation, and our rules for which values count, were refined after results on those cases had been seen, though nothing was fitted to them."}, "values": {"host_band_gap_eV": 0.47, "stable_charges": [0, -1, -2], "further_charges_may_be_stable": true, "transition_levels": [{"charges": "0/-1", "rests_on": "a hydrogen-like model with r²SCAN's band mass", "above_valence_band_eV": 0.0, "below_conduction_band_eV": 0.47, "kind": "shallow acceptor"}, {"charges": "-1/-2", "rests_on": "a hydrogen-like model with r²SCAN's band mass", "above_valence_band_eV": 0.0, "below_conduction_band_eV": 0.47, "kind": "shallow acceptor"}]}}}, "agreement": "This defect has no settled list of stable charges in r²SCAN+rVV10 or HSE06, so the functionals aren't compared on those, or on whether it has donor or acceptor levels. No level has a value in two of them. Levels that aren't settled in r²SCAN+rVV10 and HSE06 are left out of this comparison, and may differ more. These results aren't independent: the hybrids start from r²SCAN+rVV10's structures and spins, or from each other's, and try no other charge, and r²SCAN+rVV10 takes HSE06's band edges.", "formation_energy_from_the_elements_in_mid_gap": {"about": "The guest comes from its element at 0 K, and any atom that it replaces returns to its own, so no compound limits their chemical potentials. The Fermi level is in the middle of HSE06's gap, and each method has its own lowest charge there. The elements have r²SCAN's structures and magnetic orders in each method, but for weak moments and moves worth under 0.05 eV, and any change that r²SCAN found in a larger supercell is added in each. Unless it's noted otherwise, the r²SCAN and rev-vdW-DF2 values are VASP's, shifted by our DFT code's difference from it on single points in r²SCAN. The HSE06 value comes from the same code and supercells as its levels, with no dispersion forces. The rev-vdW-DF2 value comes from single points in VASP on r²SCAN's structures and spins, at each charge within 0.5 eV of the lowest in r²SCAN. HSE06's and rev-vdW-DF2's formation energies haven't been checked against measurements.", "r²SCAN+rVV10": {"program": "VASP, shifted towards our DFT code", "charge": -2, "energy_eV": 3.75}, "HSE06": {"no_value": "It isn't settled in this method."}, "rev-vdW-DF2": {"program": "VASP, shifted towards our DFT code", "charge": -2, "energy_eV": 3.7}, "agreement": {"on_the_sign": "they agree", "spread_eV": 0.05, "spread_as_percent_of_the_mean_size": 1}}, "explaining_quantities": {"about": "These are for the first supercell, and the charges that came out stable, except those whose energy is only an estimate. Each functional relaxes from the last one's structure, and stops once it's predicted to gain under 8 meV more (16 in r²SCAN, after its first step), so distances may be a few hundredths of an Å off its own minimum, or still the last one's. One k-point can split bonds that should be equal, by as much as 6% for a soft centre in a narrow gap, and so a splitting of that size doesn't show a real distortion. A guest's move off its site may be false too. Orbitals are Kohn–Sham ones at the supercell's one k-point, which misses the band edges, and count from that functional's own valence-band top with no correction for the cell's charge, so they aren't transition levels. The nearest atoms needn't all be bonded.", "host_band_edges_on_r²SCAN+rVV10's_structure_with_the_mean_potentials_aligned": {"r²SCAN+rVV10": {"valence_band_top_eV": 0.0, "conduction_band_bottom_eV": 0.44}, "HSE06": {"valence_band_top_eV": -0.16, "conduction_band_bottom_eV": 0.44}}, "host_static_permittivity_in_r²SCAN_principal_values": [27.1, 157.0, 159.9], "r²SCAN+rVV10": {"moments_and_shares": "within VASP's atomic spheres", "by_charge": {"+3": {"is_settled": false, "nearest_atoms_Å": {"Te": [2.08, 2.09, 2.09], "Sb": [3.47]}, "largest_move_of_a_host_atom_Å": 0.39, "the_cell's_moment_μB": 1, "moment_on_the_guest_μB": 0.32, "highest_filled_orbital": {"eV": -0.06, "percent_on_the_guest": 16}, "lowest_empty_orbital": {"eV": 0.39, "percent_on_the_guest": 7}}, "-2": {"is_settled": false, "nearest_atoms_Å": {"Te": [2.11], "Sb": [2.22, 2.22], "Bi": [2.38]}, "largest_move_of_a_host_atom_Å": 0.74, "the_cell's_moment_μB": 0, "highest_filled_orbital": {"eV": -0.11, "percent_on_the_guest": 4}, "lowest_empty_orbital": {"eV": 0.63, "percent_on_the_guest": 1}}}}, "HSE06": {"moments_and_shares": "Hirshfeld's and Voronoi's, in our DFT code", "by_charge": {"+4": {"is_settled": false, "nearest_atoms_Å": {"Sb": [2.18], "Te": [2.18, 2.19, 2.2]}, "largest_move_of_a_host_atom_Å": 0.96, "the_cell's_moment_μB": 0, "highest_filled_orbital": {"eV": -0.28, "percent_on_the_guest": 1}, "lowest_empty_orbital": {"eV": 0.71, "percent_on_the_guest": 4}}, "+3": {"is_settled": false, "nearest_atoms_Å": {"Te": [2.07, 2.07, 2.08], "Sb": [3.49]}, "largest_move_of_a_host_atom_Å": 0.42, "the_cell's_moment_μB": 1, "moment_on_the_guest_μB": 0.42, "highest_filled_orbital": {"eV": -0.01, "percent_on_the_guest": 16}, "lowest_empty_orbital": {"eV": 0.81, "percent_on_the_guest": 4}}, "-2": {"is_settled": false, "nearest_atoms_Å": {"Te": [2.11], "Sb": [2.19, 2.2], "Bi": [2.35]}, "largest_move_of_a_host_atom_Å": 0.74, "the_cell's_moment_μB": 0, "highest_filled_orbital": {"eV": -0.12, "percent_on_the_guest": 3}, "lowest_empty_orbital": {"eV": 0.9, "percent_on_the_guest": 1}}}}, "DD-RSH-CAM": {"moments_and_shares": "Hirshfeld's and Voronoi's, in our DFT code", "by_charge": {"-2": {"nearest_atoms_Å": {"Te": [2.11], "Sb": [2.2, 2.21], "Bi": [2.37]}, "largest_move_of_a_host_atom_Å": 0.73, "the_cell's_moment_μB": 0, "highest_filled_orbital": {"eV": -0.13, "percent_on_the_guest": 4}, "lowest_empty_orbital": {"eV": 0.72, "percent_on_the_guest": 1}}}}}, "structure": {"host": {"relaxed_in": "r²SCAN+rVV10", "relaxed_by": "our DFT code", "cell": {"a": 7.526, "b": 4.339, "c": 10.692, "beta": 103.61}, "sites": [["Bi", "2m", 0.3967, 0, 0.1951], ["Sb", "2n", 0.1013, 0.5, 0.8084], ["Te", "1a", 0, 0, 0], ["Te", "1e", 0.5, 0.5, 0], ["Te", "2m", 0.2064, 0, 0.646], ["Te", "2n", 0.2771, 0.5, 0.3604]], "starting_structure": "an ordered model of a disordered alloy, made by putting other elements into a structure from the Materials Project or the Crystallography Open Database and relaxing it with the learned potential PET-OMat"}, "defect_in_r²SCAN+rVV10": {"supercell_vectors_Å": [[-7.526, 8.678, 0.004], [5.016, 4.339, 10.388], [2.51, 8.678, -10.393]], "the_16_nearest_atoms_from_the_guest_by_charge_Å": {"+3, not settled": [["Te", -0.35, 1.84, 0.92], ["Te", -0.39, -1.83, 0.93], ["Te", 0.85, -0.02, -1.91], ["Sb", -1.71, 0.02, 3.02], ["Te", 3.54, 0.01, 1.01], ["Te", -2.77, 2.11, -1.9], ["Te", -2.79, -2.17, -1.88], ["Sb", -1.74, -0.05, -3.62], ["Bi", 2.17, -2.08, 2.67], ["Bi", 2.23, 2.11, 2.73], ["Te", -4.04, 0.01, 1.1], ["Te", 0.91, -4.39, -1.81], ["Te", 0.92, 4.38, -1.82], ["Bi", 2.28, 2.36, -3.63], ["Te", 0.95, 0.01, 4.81], ["Bi", 2.23, -2.37, -3.66]], "-2, not settled": [["Te", 0.15, -0.04, -2.11], ["Sb", -0.99, -1.85, 0.7], ["Sb", -1.02, 1.85, 0.68], ["Bi", 2.28, 0.01, 0.69], ["Te", -2.41, -0.04, 2.49], ["Te", 1.31, 2.23, 2.51], ["Te", 1.38, -2.24, 2.47], ["Te", -3.63, 2.07, -1.38], ["Bi", -2.53, -0.07, -3.6], ["Sb", 1.39, 2.28, -3.5], ["Te", -3.65, -2.14, -1.36], ["Te", 0.11, 4.22, -1.43], ["Sb", 1.39, -2.39, -3.5], ["Te", 0.1, -4.31, -1.41], ["Te", 3.8, 2.13, -1.43], ["Te", 3.78, -2.2, -1.41]]}}}, "notes": {"on all the methods": ["Charges from +4 to −2 were calculated, in a supercell of 50 atoms whose images lie 11.5 Å apart. There, at one mean-value k-point, away from Γ, VASP relaxed 277 defect structures with PBEsol, and then, with r²SCAN+rVV10, the best at each charge that the defect held. A relaxation stops, often at its first step in the second functional, once it is predicted to gain under 4 meV more in the first or 8 meV in the second (16 after its first step), and that gain is counted. One that runs out of steps may have up to 50 meV left. The size correction (after Kumagai and Oba) uses a static permittivity of 27 to 160 by axis. Across a direct gap of only 0.47 eV that permittivity may be too large, and so the correction too small. It may also be unconverged. Of the structures in PBEsol, 168 began from random places, at charges of +4, +3, +2, +1, 0, −1 and −2, and 22 of these came to no usable end. An earlier best structure at each such charge was also relaxed further in PBEsol, towards a tolerance of 0.2 meV. Where PBEsol left other forms near the best there, the lowest few were relaxed in r²SCAN+rVV10 too. Last, nine in PBEsol began from the best structure of a nearby charge. That stage, with its finds carried to nearby charges, lowered the first supercell's own state by 0.92 eV at +4, 0.45 eV at +3, 0.14 eV at +2 and 0.29 eV at +1. Since the first supercell's size can decide between close structures, eight more of them, at charges of +4, +3, +2 and −2, were relaxed in r²SCAN+rVV10 in a larger one too. No clearly lower state came of that.", "Only its likeliest places and some random ones were calculated, so a lower one may have been missed.", "A guest that takes a host atom's site, and leaves that atom between the others, can count as this defect too, but the search often misses such forms. The values aren't compared with those of the two as separate defects, which may cost less.", "Only the nearest neighbours are listed, so longer bonds may be left out.", "Every value leaves out spin–orbit coupling, which in r²SCAN+rVV10 narrows the host's gap by 0.35 eV (78%).", "The host was relaxed with its symmetry kept. On a coarser k-mesh that both codes took, VASP's gap with the supercell's PAW files differs from our DFT code's in HSE06 by −0.069 eV (−11.4%), and in DD-RSH-CAM by −0.055 eV (−11.9%). The conduction-band bottom is set by our DFT code's gap, so depths below it from VASP's cells would change by as much against VASP's own.", "DD-RSH-CAM's share of exact exchange comes from the electronic permittivity in r²SCAN, and wasn't made self-consistent. Fitted to the screening in the random-phase approximation on r²SCAN's bands, its inverse range is 1.17 Å⁻¹.", "Spin–orbit coupling closes the host's gap in r²SCAN, or nearly does, and may invert its bands, so that gap's change may understate how far the edges move.", "The search can still miss a lower structure. In 91 settled defects of a random sample, twelve further random starting structures at each charge that they held lowered the least energy at some Fermi level by over 0.1 eV in 11, in r²SCAN's first supercell. The median of those falls was 0.4 eV (17% of the gap), and the largest 1.9 eV. Counting unstable charges too, 27 of 424 states fell by over 0.1 eV. This record's search had one more round than was tested there, and how often that still misses a structure wasn't measured.", "At a charge of +3, +2 and +1, the search's last stage replaced its earlier state, for a gain of under 0.5 eV. That earlier state could still be the lower in a larger supercell or a hybrid.", "To scale any error here, 0.1 eV is 17% of this crystal's gap in HSE06. The tests and other runs of ours that the methods' notes cite mostly used earlier builds of the programs."], "on r²SCAN+rVV10": ["Aligned by the mean electrostatic potential, HSE06's valence-band top lies 0.16 eV below r²SCAN+rVV10's, and its conduction-band bottom 0.01 eV above r²SCAN+rVV10's, whose gap is 0.44 eV with the supercell's settings. Unless it is said below, a deep level stays put while those edges move, so its depth changes by that edge's shift.", "With r²SCAN+rVV10, VASP also relaxed the states that are stable or nearly so in a larger supercell, of 100 atoms whose images lie 15.1 Å apart, and corrected them likewise. That changed their energies by +0.48 eV at +4, +0.20 eV at +3, +0.21 eV at +2, +0.13 eV at +1, +0.21 eV at 0, +0.26 eV at −1 and +0.13 eV at −2. In that cell they and the perfect crystal were last relaxed with four k-points in place of one, which by itself changed their energies by up to 0.06 eV, except that a state with a trapped or a widely spread carrier kept one, and takes that change from a state without it. The results include those changes, while the structures and the relaxation that follows a capture are the first cell's. Any other charge takes the change of the nearest one that was repeated. Counting from the valence-band top, the first cell alone gave (+4/−2) at 0.13 eV. Not all of that is settled. A still larger cell might move the formation energy by up to as much again, either way.", "At a charge of +3, with one unpaired electron and 50% of the atoms' spin on one C, it has 3 Te at 2.09 Å. At a charge of −2, it has 1 Te at 2.11 Å, 2 Sb at 2.22 Å and 1 Bi at 2.38 Å, and one Te atom has moved 0.7 Å away from it.", "At a charge of +4 it or the atoms near it can rearrange, but the best such structure that was found misses being stable by 0.01 eV where it comes nearest: it has 1 Sb at 2.20 Å and 3 Te at 2.21 Å, and one Sb atom has moved 1.0 Å away from it, and two Te have formed a bond of 3.25 Å.", "The following capture's numbers are only for information, and aren't settled, since the energy of one of its two charges isn't. At a charge of +3 the defect can capture an electron from the conduction-band bottom, which frees 0.40 eV. Its luminescence isn't settled, since too much of its relaxation depends on how the final state lies in the supercell, so these numbers are only for information. The atoms then rearrange, by 22.2 amu^½ Å in mass-weighted distance, and give 0.41 eV to phonons, which is more than that, so it gives off no light. An atom moves by 1.5 Å or more, even to the nearest copy of the final structure. Any error in HSE06's gap passes into these energies. So this capture's relaxation probably includes a step from one well to another, which one pair of parabolas doesn't describe, and no phonon energy, Huang–Rhys factor, barrier or width is given. The two charges' structures weren't found in matching places and orientations, and copies that are alike in the crystal can differ in energy in this supercell at its one k-point. So the final state was relaxed again from its copy nearest the initial structure, and ended 0.12 eV higher. The relaxation above is to the state as first found, and is unsure by at least that difference, which is 28% of it. This capture is at the level (+3/+2), 0.20 eV above the valence-band top and 0.40 eV below the conduction-band bottom. That isn't among the levels above, since the state at a charge of +2 misses being stable by 0.12 eV where it comes nearest. In that state, it has 1 Sb at 2.18 Å and 3 Te at 2.21 to 2.27 Å, and one Sb atom has moved 0.8 Å away from it.", "The closed shell at a charge of +2 came out unstable beside a stable open one, from whose structure it may not have been started. So a lower form or spin of it may have been missed, and its energy and levels aren't settled.", "These numbers aren't settled, and are only for information. The charges that came out stable are +3 and −2. With the Fermi level at the valence-band top, the formation energy came out at 4.15 eV at a charge of +2. Counted from the valence-band top, the runs put the level (+3/−2) at 0.08 eV.", "The chemical potentials rest on energies at 0 K in r²SCAN+rVV10, by our DFT code, of the elements, the host and any competing phases, each relaxed within its symmetry and searched for lower magnetic states in small cells. Those phases were picked from lists of known and predicted crystals by earlier calculations and learned potentials' estimates, so one may have been missed. Unmeasured cells that seem to be only the host with a little of the guest weren't counted."], "on HSE06": ["Our DFT code then relaxed the perfect cell and eight of the defect's structures in HSE06, on the same lattice but without dispersion forces. The perfect cell's atoms moved by up to 0.05 Å, which gained 0.05 eV, and the defect's structures were given the same moves beforehand. The valence-band top and the gap of 0.63 eV are HSE06's by our DFT code for the crystal's own cell, whose atoms were relaxed likewise, but on a k-mesh and with its symmetry kept. That widened the gap by 0.03 eV.", "The study in r²SCAN has these doubts. The closed shell at a charge of +2 came out unstable beside a stable open one, from whose structure it may not have been started. So a lower form or spin of it may have been missed, and its energy and levels aren't settled. The hybrid started only from its structures, so a level beside a charge of +2 isn't settled here either.", "At each structure's end our DFT code searched for a lower electronic state, with the net spin free. The atoms were held in that search, so it can miss a state that is lower only once they have moved. For the states that count it found none more than 0.03 eV lower.", "With r²SCAN+rVV10, VASP also relaxed the states that are stable or nearly so in a larger supercell, of 100 atoms whose images lie 15.1 Å apart, and corrected them likewise. That changed their energies by +0.48 eV at +4, +0.20 eV at +3, +0.21 eV at +2, +0.13 eV at +1, +0.21 eV at 0, +0.26 eV at −1 and +0.13 eV at −2. In that cell they and the perfect crystal were last relaxed with four k-points in place of one, which by itself changed their energies by up to 0.06 eV, except that a state with a trapped or a widely spread carrier kept one, and takes that change from a state without it. HSE06 wasn't run in that cell, and its energies at those charges are given the same changes. Any other charge takes the change of the nearest one that was repeated.", "As the Fermi level rises through the gap, the defect's charge seems to go from +4 to +3, then −2. (+4/+3) lies 0.05 eV above the valence-band top and 0.59 eV below the conduction-band bottom. (+3/−2) isn't settled, and came out 0.11 eV above the valence-band top and 0.52 eV below the conduction-band bottom. It takes more than one electron at once (negative U), and there the charge +2 lies 0.08 eV higher, +1 lies 0.30 eV higher, 0 lies 0.20 eV higher and −1 lies 0.11 eV higher by a hydrogen-like estimate.", "Counting from the valence-band top, the study from r²SCAN+rVV10's energies, in HSE06's gap of 0.60 eV on r²SCAN's structure, has (+3/−2) at 0.08 eV. Not all of that study's levels are settled.", "At a charge of +3, with one unpaired electron and 42% of the atoms' spin on one C, it has 3 Te at 2.07 Å. At a charge of +4, it has 1 Sb at 2.18 Å and 3 Te at 2.19 Å, and one Sb atom has moved 1.0 Å away from it. At a charge of −2, it has 1 Te at 2.11 Å, 2 Sb at 2.20 Å and 1 Bi at 2.35 Å, and one Te atom has moved 0.7 Å away from it.", "At a charge of +2 it can rearrange, but the best such structure that was found misses being stable by 0.08 eV where it comes nearest: it has 1 Sb at 2.17 Å and 3 Te at 2.18 to 2.24 Å, and one Sb atom has moved 0.8 Å away from it.", "The defect's own relaxation in HSE06 gained 0.05 eV at +4, 0.06 eV at +3, 0.06 eV at +2, 0.05 eV at +1, 0.04 eV at 0, 0.04 eV at −1 and 0.04 eV at −2.", "The following capture's numbers are only for information, and aren't settled, since one of its two states isn't counted as stable. At a charge of +3 the defect can capture an electron from the conduction-band bottom, which frees 0.44 eV. The atoms then rearrange, by 23.2 amu^½ Å in mass-weighted distance, and give 0.51 eV to phonons, which is more than that, so it gives off no light. An atom moves by 1.5 Å or more, even to the nearest copy of the final structure. Any error in HSE06's gap passes into these energies. So this capture's relaxation probably includes a step from one well to another, which one pair of parabolas doesn't describe, and no phonon energy, Huang–Rhys factor, barrier or width is given. The two charges' structures weren't found in matching places and orientations, and copies that are alike in the crystal can differ in energy in this supercell at its one k-point. So the final state was relaxed again from its copy nearest the initial structure, and ended 0.06 eV higher. The relaxation above is to the state as first found, and is unsure by at least that difference, which is 12% of it. This capture is at the level (+3/+2), 0.20 eV above the valence-band top and 0.44 eV below the conduction-band bottom. That isn't among the levels above, since the state at a charge of +2 misses being stable by 0.08 eV where it comes nearest. In that state, it has 1 Sb at 2.17 Å and 3 Te at 2.18 to 2.24 Å, and one Sb atom has moved 0.8 Å away from it.", "That near the valence-band top, and at so high a charge, (+4/+3) and (+3/−2) may not lie in the gap at all, given the error of the correction for the cell's size."], "on DD-RSH-CAM": ["Our DFT code then relaxed the perfect cell and eight of the defect's structures in DD-RSH-CAM, on the same lattice but without dispersion forces. The perfect cell's atoms moved by up to 0.02 Å, which gained 0.00 eV, and the defect's structures were given the same moves beforehand. The valence-band top and the gap of 0.47 eV are DD-RSH-CAM's by our DFT code for the crystal's own cell, whose atoms were relaxed likewise, but on a k-mesh and with its symmetry kept. That widened the gap by 0.01 eV. DD-RSH-CAM's share of exact exchange falls from 100% at short range to 3% at long range, which is the inverse of the crystal's electronic permittivity, and is half way between at 0.4 Å.", "The study in r²SCAN has these doubts. The closed shell at a charge of +2 came out unstable beside a stable open one, from whose structure it may not have been started. So a lower form or spin of it may have been missed, and its energy and levels aren't settled. The hybrid started only from its structures, so a level beside a charge of +2 isn't settled here either.", "At each structure's end our DFT code searched for a lower electronic state, with the net spin free. The atoms were held in that search, so it can miss a state that is lower only once they have moved. For the states that count it found none more than 0.03 eV lower.", "With r²SCAN+rVV10, VASP also relaxed the states that are stable or nearly so in a larger supercell, of 100 atoms whose images lie 15.1 Å apart, and corrected them likewise. That changed their energies by +0.48 eV at +4, +0.20 eV at +3, +0.21 eV at +2, +0.13 eV at +1, +0.21 eV at 0, +0.26 eV at −1 and +0.13 eV at −2. In that cell they and the perfect crystal were last relaxed with four k-points in place of one, which by itself changed their energies by up to 0.06 eV, except that a state with a trapped or a widely spread carrier kept one, and takes that change from a state without it. DD-RSH-CAM wasn't run in that cell, and its energies at those charges are given the same changes. Any other charge takes the change of the nearest one that was repeated.", "As the Fermi level rises through the gap, the defect's charge goes from 0 to −1, then −2. (0/−1) is shallow: no deeper state of its hole was found, and a hydrogen-like model with a calculated band mass of 0.17 free-electron masses binds it by under 0.01 eV. (−1/−2) is shallow: no deeper state of its hole was found, and a hydrogen-like model with a calculated band mass of 0.17 free-electron masses binds it by under 0.01 eV. No positive state was found to be stable in the gap (though the crossing (+3/−2) lies only 0.01 eV inside the valence band).", "Counting from the valence-band top, the study from r²SCAN+rVV10's energies, in HSE06's gap of 0.6 eV, has (+3/−2) at 0.08 eV. That puts (+3/−2) 0.52 eV below HSE06's conduction-band bottom. Not all of that study's levels are settled.", "At a charge of −2, it has 1 Te at 2.11 Å, 2 Sb at 2.21 Å and 1 Bi at 2.37 Å, and one Te atom has moved 0.7 Å away from it.", "At a charge of +2 it can rearrange, but the best such structure that was found misses being stable by 0.10 eV where it comes nearest: it has 1 Sb at 2.17 Å and 3 Te at 2.19 to 2.26 Å, and one Sb atom has moved 0.8 Å away from it.", "The defect's own relaxation in DD-RSH-CAM gained 0.02 eV at +4, 0.02 eV at +3, 0.03 eV at +2, 0.03 eV at +1, 0.02 eV at 0, 0.02 eV at −1 and 0.02 eV at −2.", "A shallow level's depth isn't the hybrid's own, since the model takes the mass and permittivity that the study in r²SCAN used."]}, "run_times": ["HSE06 single point, with a search for lower states, in our DFT code, 2 runs (50 to 51 atoms): 351 to 958 s each on 8 vCPUs (Intel Xeon).", "HSE06 relaxation, with a search for lower states, in our DFT code, 10 runs (50 to 51 atoms): 434 to 7,491 s each on 8 vCPUs (AMD EPYC, Intel Xeon).", "HSE06 band edges of the host in our DFT code, 2 runs (10 atoms): 20 to 28 s each on 16 vCPUs (AMD EPYC).", "HSE06 relaxation of the host's own cell in our DFT code (10 atoms): 47 s on 8 vCPUs (AMD EPYC).", "DD-RSH-CAM single point, with a search for lower states, in our DFT code (50 atoms): 427 s on 8 vCPUs (AMD EPYC).", "DD-RSH-CAM relaxation, with a search for lower states, in our DFT code, 9 runs (50 to 51 atoms): 390 to 1,471 s each on 8 vCPUs (AMD EPYC, Intel Xeon).", "DD-RSH-CAM band edges of the host in our DFT code, 2 runs (10 atoms): 23 to 28 s each on 16 vCPUs (AMD EPYC).", "DD-RSH-CAM relaxation of the host's own cell in our DFT code (10 atoms): 58 s on 8 vCPUs (AMD EPYC).", "HSE06 single point of a reference in our DFT code (4 atoms): 16 s on 8 vCPUs (AMD EPYC).", "r²SCAN+rVV10 single point, with a search for lower states, in our DFT code, 3 runs (50 to 51 atoms): 61 to 87 s each on 8 vCPUs (AMD EPYC, Intel Xeon).", "r²SCAN+rVV10 single point of a reference in our DFT code (4 atoms): 4 s on 8 vCPUs (AMD EPYC)."]}